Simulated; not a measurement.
{"formula": "Sr2Ca(PO4)2", "space_group": "R-3m", "property": "band gap under pressure", "method": {"name": "r²SCAN, from cells of slightly less and more volume with the shape and atoms relaxed, at 0 K", "program": "dft", "known_error": "In our tests of r²SCAN on nine mostly stiff crystals without moments, the gap's dE/d ln V was on average 1.0 eV from the measured one and its dE/dP 7 meV per GPa, though a soft crystal's error per GPa can be many times that."}, "notes": ["The remaining notes are on the crystal's structure and ground state.", "The gap in r²SCAN is typically 20 to 30% too narrow, by our tests."], "structure": {"cell": {"a": 5.348, "c": 19.52}, "sites": [["Sr", "6c", 0, 0, 0.2049], ["Ca", "3a", 0, 0, 0], ["P", "6c", 0, 0, 0.4037], ["O", "6c", 0, 0, 0.3258], ["O", "18h", 0.1576, 0.8424, 0.5696]], "relaxed_in": "r²SCAN", "starting_structure": "a calculated one, made by putting other elements into a structure from the Materials Project or the Crystallography Open Database and relaxing it with the learned potential PET-OMat"}, "values": {"gap_slope_with_pressure_meV_per_GPa": 58.5, "gap_slope_with_log_volume_eV": -5.9, "least_direct_gap_slope_with_log_volume_eV": -5.39, "hydrostatic_bulk_modulus_GPa": 101}, "ground_state": {"method": "r²SCAN", "program": "dft", "energy_above_hull_meV_per_atom": 14, "band_gap_eV": 6.36, "magnetic_order": "none"}, "notes_on_the_results": {"notes": ["With 2% less and more volume (steps of 0.02 in ln V), and the shape and atoms relaxed, the pressure changes by +2.13 and −1.91 GPa, which is a bulk modulus of 101 GPa. Each 1% of volume changes a by 0.36% and c by 0.28%.", "The r²SCAN gap changes by +116 meV when squeezed and by −120 meV when stretched, so dE/d ln V is −5.90 eV and dE/dP is 58.5 meV per GPa.", "The least direct gap changes by +105 meV when squeezed and by −110 meV when stretched, so its dE/d ln V is −5.39 eV and its dE/dP is 53.4 meV per GPa."]}, "run_times": {"this_property": ["r²SCAN relaxation in a fixed cell, 5 runs (13 atoms, 245 k-points): from 7 s (2 steps) to 11 s (3 steps) on 16 vCPUs (AMD EPYC), summing to 47 s.", "r²SCAN single point with band energies, 3 runs (13 atoms, 108 k-points): from 9 s (bands at 21 k-points) to 11 s (bands at 40 k-points) on 4 vCPUs (AMD EPYC), summing to 30 s.", "Together these used 15 vCPU-minutes."]}}